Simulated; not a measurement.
{"material": "Pm-3m BaNbO₃(110) on P4/mbm V₃B₂(201)", "family": "joints between two conductors", "design": {"substrate": "V3B2", "film": "BaNbO3", "fit": 1}, "method": "One abrupt interface between two stoichiometric slabs in vacuum, at 0 K, with the film strained to the substrate. Indices are on the axes of each space group's standard setting. Each crystal was relaxed beforehand in r²SCAN+rVV10 in VASP. The learned potential PET-MAD ranked its faces and endings, and with D3 chose the arrangement, and but for magnetic metals and some other magnets set the film's thinning and inner displacements and each slab's far face, which DFT holds as they are. r²SCAN+rVV10 in our DFT code (PAW, 480 eV, dipole correction) relaxed up to 6 Å on each side of the interface, and the same atoms of each slab alone, for up to three pairs of endings. The values are those of the pair with the highest work of separation less the cost of its two cuts, which is the potential's less what the bare slabs gain in DFT.", "check_against_measurements": {"summary": "The works were compared with published values for 30 pairs. The 6 pairs of solid elements, whose values rest on estimated surface energies, were 0.27 J/m² off (root mean square), but the 24 of a metal on a carbide, nitride or boride, mostly measured as liquid drops and then raised by 28% (the median by which the solid metals' calculated surface energies exceed their liquids' measured surface tensions), were 1.3 J/m² too high on average, and their differences hardly beat predicting none (1.15 against 1.26 J/m²). The work functions of 41 faces, nearly all of elements, were 0.31 eV off, and 0.11 eV too low on average. Works between other compounds, and the distance, are unchecked. About a fifth of the library was added after this comparison: most of its magnets, ordered alloys and semimetals, every crystal of over 24 atoms, and those with Pr, Nd or a noble gas.", "properties": {"work of separation": {"bar": "missed, with an error in a change of 1.18 J/m², against a bar of 0.45 and 1.44 for predicting no change", "least_change_taken_as_resolved": "1.45 J/m²"}, "contact potential": {"bar": "missed, with an error in a change of 0.41 eV, against a bar of 0.30 and 0.82 for predicting no change", "least_change_taken_as_resolved": "0.45 eV"}}}, "warnings": ["BaNbO₃ is taken to have no magnetic order, and so has no spin here, whether or not r²SCAN would give it a moment.", "Nothing tests how far the two crystals would react in time, or whether this interface could be grown. Other faces, endings or oxygen contents can give very different values."], "substrate": {"formula": "V3B2", "space_group": "P4/mbm", "lattice_lengths_A": [5.698, 5.698, 3.003], "face": "(201)", "cells_in_the_ending": 1, "outer_planes_before_relaxing": "V₂B₂, V₄ at 0.6 Å, B₂ at 0.9 Å, V₂B₂ at 2.1 Å", "on_the_relaxed_bare_face": "each element's outermost atom lies at a depth of 0.0 Å for B and 0.2 Å for V", "bare_work_function_eV": 4.6}, "film": {"formula": "BaNbO3", "space_group": "Pm-3m", "lattice_lengths_A": [4.087, 4.087, 4.087], "face": "(110)", "cells_in_the_ending": 1, "outer_planes_before_relaxing": "O, BaNbO at 1.4 Å, O₂ at 2.9 Å (the cut goes through a plane of O₂, and leaves it partly filled, with O)", "on_the_relaxed_bare_face": "each element's outermost atom lies at a depth of 0.0 Å for O, 1.1 Å for Ba and 1.2 Å for Nb", "note": "The lattice lengths are the unstrained crystal's, and the bare levels the strained film's.", "bare_work_function_eV": 3.01}, "fit": "2 cells of BaNbO₃(110) on 1 of V₃B₂(201), with [1-10] along [010], in 47.2 Å² and 100 atoms; the film is strained by +1.3% and −1.4% in the plane and +0.4% along its normal", "values": {"work_of_separation_J_per_m2": 2.68, "shortest_distance_across_A": 1.9, "contact_potential_eV": -1.59}, "standard_errors": {}, "definitions": {"work_of_separation_J_per_m2": "The energy to part the interface into two relaxed slabs, with the film still strained.", "shortest_distance_across_A": "The shortest distance between an atom of the substrate and one of the film.", "contact_potential_eV": "The film's work function less the substrate's, on the bare faces that join."}, "search": ["the learned potential PET-MAD, with D3's dispersion, relaxed 32 placings, and has a work of separation of 2.94 J/m² for this one", "V₃B₂ ends, before relaxing and in one cell of its face, in V₂B₂, V₄ at 0.6 Å, B₂ at 0.9 Å, V₂B₂ at 2.1 Å", "BaNbO₃ ends, before relaxing and in one cell of its face, in O, BaNbO at 1.4 Å, O₂ at 2.9 Å (the cut goes through a plane of O₂, and leaves it partly filled, with O)"], "other_endings": [], "bonding": "shortest distance across 1.90 Å (O–V, the film's atom first); contacts within 1.17 times their covalent radii and 0.7 Å of both atoms' shortest: O–V 14.8 per nm² at 1.90–2.26 Å, Nb–B 4.2 per nm² at 2.16–2.35 Å, Nb–V 2.1 per nm² at 2.80 Å, Ba–B 2.1 per nm² at 3.25 Å", "structure": {"cell_A": [[5.698, 0.0, 0.0], [0.0, 8.278, 0.0], [0.0, 0.0, 38.4]], "symbols": "B B V V V V V V B B B B V V V V V V B B B B V V V V V V B B B B V V V V V V B B B B V V V V V V B B B B V V V V V V B B O Ba Nb O O O Ba Nb O O O Ba Nb O O O Ba Nb O O O Ba Nb O O O Ba Nb O O O Ba Nb O O O Ba Nb O O", "substrate_atoms": 60, "positions_from_the_learned_potential_A": [[0.67, 6.33, 7.61], [2.18, 2.19, 7.61], [1.76, 4.43, 7.82], [1.09, 0.29, 7.82], [0.04, 2.61, 7.97], [2.8, 6.75, 7.97], [3.81, 0.86, 8.36], [4.74, 5.0, 8.36], [5.06, 7.21, 8.32], [3.49, 3.07, 8.32], [0.62, 4.13, 9.62], [2.23, 8.27, 9.62], [1.84, 2.25, 9.82], [1.01, 6.38, 9.82], [5.7, 0.45, 10.03], [2.85, 4.59, 10.03], [3.87, 6.92, 10.34], [4.67, 2.78, 10.34], [5.06, 5.01, 10.53], [3.48, 0.88, 10.53], [0.63, 1.96, 11.67], [2.22, 6.1, 11.67], [1.83, 0.05, 11.84], [1.02, 4.19, 11.84], [5.7, 6.54, 12.13], [2.85, 2.4, 12.13], [3.87, 4.75, 12.41], [4.68, 0.61, 12.41], [5.07, 2.83, 12.58], [3.48, 6.97, 12.58], [0.64, 8.06, 13.72], [2.21, 3.92, 13.72], [1.84, 6.15, 13.89], [1.02, 2.0, 13.89], [5.7, 4.36, 14.17], [2.86, 0.21, 14.19], [3.86, 2.57, 14.48], [4.68, 6.71, 14.47], [5.07, 0.65, 14.64], [3.47, 4.8, 14.62], [0.65, 5.87, 15.77], [2.22, 1.74, 15.79], [1.84, 3.97, 15.95], [1.05, 8.09, 15.96], [5.69, 2.16, 16.23], [2.86, 6.3, 16.28], [3.87, 0.39, 16.56], [4.66, 4.53, 16.49], [5.08, 6.75, 16.68], [3.48, 2.63, 16.74], [0.57, 3.66, 17.73], [2.29, 7.79, 17.93], [1.83, 1.78, 17.95], [0.98, 5.86, 17.98], [0.05, 8.27, 18.21], [2.76, 4.23, 18.41], [4.12, 6.57, 18.66], [4.68, 2.39, 18.7], [4.93, 4.54, 18.53], [3.5, 0.45, 18.82], [3.65, 0.6, 30.79], [5.01, 6.81, 29.71], [2.28, 0.6, 29.58], [2.11, 6.81, 29.54], [0.61, 0.6, 28.19], [3.44, 0.6, 28.0], [2.08, 6.81, 26.69], [4.95, 0.6, 26.68], [4.96, 6.81, 26.68], [3.53, 0.6, 25.22], [0.69, 0.6, 25.22], [4.94, 6.79, 23.73], [2.09, 0.6, 23.78], [2.1, 6.81, 23.82], [0.63, 0.59, 22.39], [3.48, 0.57, 22.32], [2.01, 6.94, 21.03], [4.86, 0.57, 20.7], [4.81, 6.72, 20.76], [0.66, 1.3, 19.48], [3.65, 4.74, 30.79], [5.01, 2.67, 29.71], [2.28, 4.74, 29.58], [2.11, 2.67, 29.54], [0.61, 4.74, 28.19], [3.44, 4.74, 28.0], [2.08, 2.67, 26.69], [4.95, 4.74, 26.68], [4.96, 2.67, 26.68], [3.53, 4.74, 25.22], [0.69, 4.74, 25.22], [4.94, 2.67, 23.73], [2.11, 4.75, 23.76], [2.11, 2.67, 23.83], [0.65, 4.74, 22.41], [3.51, 4.75, 22.3], [2.09, 2.69, 21.1], [5.03, 4.71, 20.69], [4.82, 2.68, 20.86], [1.45, 4.92, 19.74]], "relaxed_positions_A": [[0.67, 6.33, 7.61], [2.18, 2.19, 7.61], [1.76, 4.43, 7.82], [1.09, 0.29, 7.82], [0.04, 2.61, 7.97], [2.8, 6.75, 7.97], [3.81, 0.86, 8.36], [4.74, 5.0, 8.36], [5.06, 7.21, 8.32], [3.49, 3.07, 8.32], [0.62, 4.13, 9.62], [2.23, 8.27, 9.62], [1.84, 2.25, 9.82], [1.01, 6.38, 9.82], [5.7, 0.45, 10.03], [2.85, 4.59, 10.03], [3.87, 6.92, 10.34], [4.67, 2.78, 10.34], [5.06, 5.01, 10.53], [3.48, 0.88, 10.53], [0.63, 1.96, 11.67], [2.22, 6.1, 11.67], [1.83, 0.05, 11.84], [1.02, 4.19, 11.84], [5.7, 6.54, 12.13], [2.85, 2.4, 12.13], [3.87, 4.75, 12.41], [4.68, 0.61, 12.41], [5.07, 2.83, 12.58], [3.48, 6.97, 12.58], [0.64, 8.06, 13.73], [2.22, 3.92, 13.73], [1.84, 6.15, 13.9], [1.02, 2.01, 13.9], [5.7, 4.36, 14.18], [2.86, 0.22, 14.19], [3.87, 2.57, 14.49], [4.68, 6.71, 14.48], [5.07, 0.65, 14.65], [3.48, 4.8, 14.64], [0.64, 5.88, 15.78], [2.22, 1.75, 15.81], [1.84, 3.98, 15.96], [1.05, 8.11, 15.96], [5.69, 2.16, 16.25], [2.86, 6.3, 16.29], [3.86, 0.39, 16.57], [4.67, 4.53, 16.51], [5.08, 6.76, 16.69], [3.48, 2.64, 16.75], [0.59, 3.67, 17.77], [2.28, 7.78, 17.95], [1.83, 1.79, 17.97], [1.0, 5.9, 17.97], [0.06, 8.27, 18.23], [2.74, 4.24, 18.45], [4.15, 6.62, 18.71], [4.65, 2.43, 18.67], [4.92, 4.56, 18.56], [3.52, 0.47, 18.81], [3.65, 0.59, 30.81], [5.01, 6.8, 29.74], [2.28, 0.59, 29.6], [2.11, 6.8, 29.56], [0.61, 0.59, 28.21], [3.44, 0.59, 28.03], [2.09, 6.8, 26.71], [4.96, 0.59, 26.71], [4.96, 6.8, 26.71], [3.53, 0.59, 25.24], [0.69, 0.59, 25.24], [4.94, 6.78, 23.76], [2.09, 0.59, 23.82], [2.1, 6.8, 23.85], [0.6, 0.58, 22.39], [3.47, 0.56, 22.33], [2.02, 6.91, 21.07], [4.84, 0.57, 20.76], [4.81, 6.71, 20.76], [0.66, 1.24, 19.53], [3.65, 4.73, 30.81], [5.01, 2.66, 29.74], [2.28, 4.73, 29.6], [2.11, 2.66, 29.56], [0.61, 4.73, 28.21], [3.44, 4.73, 28.03], [2.09, 2.66, 26.71], [4.96, 4.73, 26.71], [4.96, 2.66, 26.71], [3.53, 4.73, 25.24], [0.69, 4.73, 25.24], [4.95, 2.67, 23.76], [2.12, 4.75, 23.8], [2.11, 2.66, 23.85], [0.62, 4.73, 22.43], [3.48, 4.74, 22.32], [2.07, 2.68, 21.13], [5.04, 4.7, 20.72], [4.8, 2.67, 20.87], [1.4, 4.92, 19.79]], "largest_force_eV_per_A": 0.059}, "run_times": ["structure search with the learned potential PET-MAD and D3 (100 atoms): 165 s on 16 vCPUs (Intel Xeon).", "r²SCAN+rVV10 relaxation of a slab in our DFT code, 3 runs (40 to 100 atoms): 30 to 169 s each on 16 vCPUs (AMD EPYC).", "r²SCAN+rVV10 single point of a slab in our DFT code, 3 runs (40 to 100 atoms): 28 to 164 s each on 16 vCPUs (AMD EPYC)."]}